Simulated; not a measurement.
{"formula": "NaPdUS3", "space_group": "Cmcm", "property": "electric field gradients and quadrupole couplings", "method": {"name": "r²SCAN", "program": "dft", "known_error": "In our tests on 74 crystals, none a known magnet or with a U, 83 quadrupole couplings lay typically 10% from the measured ones, but small ones can be far off, and in four salts with nearly degenerate d orbitals Fe's Mössbauer splittings were mostly 1.6 to 3 times too large."}, "notes": ["The gradients are for atoms at rest. Vzz is the tensor's principal value of largest size. A coupling is the size of eQVzz/h, for the isotope's tabulated quadrupole moment Q (Stone, IAEA, INDC(NDS)-0833, 2021). A site's number counts its element's sites in the structure's order.", "Spin–orbit coupling is left out, which can move the gradients at and beside U. In our tests it moved some heavy elements' by next to nothing, and Bi's in Bi₂Se₃ by over half.", "The gradients are those of the magnetic state, whose order, uneven filling of the orbitals or slight distortion can give a site a gradient or an asymmetry that the structure's symmetry forbids. Where it makes a site's atoms differ, the largest is given. An NQR line leaves out the hyperfine field of that order, which would split it.", "The remaining notes are on the crystal's structure and ground state.", "A partly filled 5f shell has several states in r²SCAN, and a calculation can end in one that is up to 0.1 eV per atom above the lowest, with another gap and another ranking of the magnetic orders.", "The ground state's moments on uranium are the spins alone, without the orbital moments that spin–orbit coupling brings. The real moments on uranium, and their order, may be quite different, or they may vanish.", "r²SCAN puts the filled 5f levels of uranium too high and the empty ones too low, so the real gap may be much wider than r²SCAN's.", "With spin–orbit coupling a gap in r²SCAN is usually too narrow, so it needn't be nearer the real one than the gap without.", "r²SCAN can choose the wrong magnetic order, or give one to a crystal that really has none."], "values": {"sites": {"Na": {"Vzz_1e21_V_per_m2": 0.34, "asymmetry": 0.51, "Vzz_axis": "along c", "isotope": "23Na", "quadrupole_coupling_size_MHz": 0.859, "highest_NQR_line_MHz": 0.448}, "Pd": {"Vzz_1e21_V_per_m2": null}, "U": {"Vzz_1e21_V_per_m2": null}, "S1": {"Vzz_1e21_V_per_m2": 4.33, "asymmetry": 0.58, "isotope": "33S", "quadrupole_coupling_size_MHz": 7.27, "highest_NQR_line_MHz": 3.83}, "S2": {"Vzz_1e21_V_per_m2": 4.38, "asymmetry": 0.15, "isotope": "33S", "quadrupole_coupling_size_MHz": 7.34, "highest_NQR_line_MHz": 3.69}}}, "structure": {"cell": {"a": 3.98, "b": 12.708, "c": 10.253}, "sites": [["Na", "4c", 0, 0.259, 0.25], ["Pd", "4c", 0, 0.5483, 0.25], ["U", "4a", 0, 0, 0], ["S", "4c", 0, 0.9323, 0.25], ["S", "8f", 0, 0.3643, 0.5457]], "relaxed_in": "r²SCAN", "starting_structure": "a calculated one from the Open Quantum Materials Database"}, "ground_state": {"method": "r²SCAN", "program": "dft", "energy_above_hull_meV_per_atom": 56, "magnetic_order": "antiferromagnetic"}, "notes_on_the_results": {"notes": ["In 10²¹ V/m², Vzz comes out as −2.41 (asymmetry 0.11) at Pd. That isn't given as a value, since it's what is left of large parts that cancel, on which our codes have disagreed.", "In 10²¹ V/m², Vzz comes out as +18.1 (asymmetry 0.67) at U. That isn't given as a value, since the f shell may be partly filled, and this calculation can't be relied on for which of its orbitals are filled."]}, "run_times": {"this_property": ["r²SCAN single point with electric field gradients (24 atoms, 96 k-points, spin-polarised): 55 s on 16 vCPUs (AMD EPYC)."]}}